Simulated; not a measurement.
{"formula": "Yb3Fe5O12", "space_group": "Ia-3d", "property": "orbital make-up of the electronic states", "method": {"name": "r²SCAN+U (U = 2.5 eV on Fe), with Löwdin's projections of the states", "program": "our DFT code", "known_error": "In our tests on eleven compounds of Cr to Ni, VASP's U, which acts on other orbitals than our DFT code's, gave the d states 1 to 9 points more of the valence edge, in one made the lowest empty state another band's, and moved the d states' centre up by up to 0.4 eV and the anion's p down by up to 0.6 in the five where those were compared, while another choice of orbitals often changes a share by 10 to 60% of itself."}, "notes": ["Our DFT code projects the states on free atoms' orbitals, made orthogonal by Löwdin's method, and our own script averages over energy, so counts and shares are approximate.", "A shell's centre is the mean energy of the middle 80% of its filled states, over all its element's atoms, and its marks are the means around their 10% and 90% points. Its count includes its share of the bonds, so a formally empty shell has one too.", "What a shell has below the lowest energy that is counted, as in the 2s bands of N, O and F, is left out, so its count can be short.", "Energies are from the valence-band top, and states are counted down to −12 eV. A shell may have gaps between its marks, so its centre is a mean and needn't be a level. Weight in a distant band can pull a mark far out, and the centre too.", "The U lowers the filled states of the shell that it acts on and raises the empty ones, so these figures depend on its size.", "The shares of the highest filled and the lowest empty state are means over any states that are degenerate with them. Those within 0.3 eV can differ, since a flatter band nearby can outweigh that state.", "The rest of the states lies in shells that aren't named, such as most elements' outer s, or in no orbital, as between the atoms. Most metals' empty p shells aren't projected on, so their neighbours' counts and shares take in part of that weight.", "The d shell of Yb is wide enough to take in part of the neighbours' states, so its weight in the filled states can be too high.", "These states are calculated without spin–orbit coupling, which would split Yb 4f.", "The remaining notes are on the crystal's structure and ground state.", "r²SCAN binds trivalent Yb too weakly, by about 0.6 eV for each Yb atom beyond its usual error, and divalent YbCl₂ by 0.4, in our tests against measurement. It also puts Yb's filled 4f levels too high, which narrows the gap of a compound of divalent Yb or closes it.", "Beside the open 4f shell of trivalent Ce, Eu or Yb, the gap in r²SCAN+U usually opens at the 4f levels, and was 4 to 8 times too narrow in our tests on five oxides.", "r²SCAN+U can choose the wrong magnetic order, or give one to a crystal that really has none."], "caution": "The crystal's structure or ground state is in some doubt; see the notes after the results.", "structure": {"cell": {"a": 12.296}, "sites": [["Yb", "24c", 0.125, 0, 0.25], ["Fe", "16a", 0, 0, 0], ["Fe", "24d", 0.375, 0, 0.25], ["O", "96h", 0.0265, 0.0587, 0.6511]], "relaxed_in": "r²SCAN+U (U = 2.5 eV on Fe)", "starting_structure": "a calculated one from the Materials Project"}, "values": {"filled_shells": {"Yb 5d": {"electrons_per_atom": 1.1, "centre_eV": -3.73, "lower_mark_eV": -6.1, "upper_mark_eV": -1.7}, "Yb 4f": {"electrons_per_atom": 13.1, "centre_eV": -1.72, "lower_mark_eV": -2.8, "upper_mark_eV": -0.8}, "Fe 3d": {"electrons_per_atom": 5.7, "centre_eV": -5.51, "lower_mark_eV": -6.8, "upper_mark_eV": -1.6}, "O 2p": {"electrons_per_atom": 5.1, "centre_eV": -2.94, "lower_mark_eV": -5.7, "upper_mark_eV": -1.0}}, "shares_within_0.3_eV_of_the_valence_band_top_percent": {"O 2p": 63, "Yb 4f": 21, "Fe 3d": 13, "the rest": 2}, "shares_within_0.3_eV_of_the_conduction_band_bottom_percent": {"Yb 4f": 87, "O 2p": 11, "Fe 3d": 1, "the rest": 1}, "shares_of_the_highest_filled_state_percent": {"O 2p": 66, "Yb 4f": 20, "Fe 3d": 12, "the rest": 2}, "shares_of_the_lowest_empty_state_percent": {"Yb 4f": 87, "O 2p": 11, "Fe 3d": 1, "the rest": 1}, "other_spins_edge_below_the_valence_band_top_eV": 0.25, "other_spins_edge_above_the_conduction_band_bottom_eV": 1.63, "top_and_bottom_have_opposite_spins": false}, "ground_state": {"method": "r²SCAN+U", "program": "our DFT code", "energy_above_hull_meV_per_atom": 0, "magnetic_order": "ferrimagnetic"}, "notes_on_the_results": {"notes": ["The remaining notes are on the crystal's structure and ground state.", "The electrons with a U may settle in several states, and this is the lowest that a search found in this cell.", "The ground state's band edges weren't searched for again with spin–orbit coupling, so its gap with that may be too wide."]}, "run_times": {"this_property": ["Our DFT code, r²SCAN+U single point with density of states (80 atoms, 4×4×4 k-mesh, 7×7×7 k-mesh for the density of states, spin-polarised): 14 min on 16 vCPUs (Intel Xeon)."]}}